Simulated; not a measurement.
{"formula": "PaMo5O16", "space_group": "P2", "property": "altermagnetism and spin splitting", "method": {"name": "r²SCAN+U (U = 2.7 eV on Mo)", "program": "dft", "known_error": "Its classing of a given order agreed with a second analysis for all 137 antiferromagnets in our tests, so it is as sure as the calculated order and structure."}, "notes": ["These values belong to the calculated collinear order, which may well not be the real one, and another order would have others.", "The values leave out spin–orbit coupling.", "The remaining notes are on the crystal's structure and ground state.", "Few compounds of Pa have been made, so a missing competing phase is likelier than usual.", "The gap in r²SCAN+U may be too narrow, but a U on Mo or W can also open a gap in a crystal that is really a metal.", "r²SCAN+U can choose the wrong magnetic order, or give one to a crystal that really has none.", "A U can give moments to a compound with one d electron that really has none, as it does the metal SrVO₃, and VO₂, whose ions really pair."], "values": {"is_altermagnet": false, "largest_spin_moment_within_a_sphere_μB": 0.43}, "structure": {"cell": {"a": 7.214, "b": 4.153, "c": 9.869, "beta": 91.21}, "sites": [["Pa", "1a", 0, 0.0008, 0], ["Mo", "1c", 0.5, 0.8903, 0], ["Mo", "2e", 0.2557, 0.8992, 0.3226], ["Mo", "2e", 0.2429, 0.1004, 0.6857], ["O", "1a", 0, 0.5008, 0], ["O", "1c", 0.5, 0.4818, 0], ["O", "2e", -0.0073, -0.0004, 0.7529], ["O", "2e", 0.1903, 0.9915, 0.4954], ["O", "2e", 0.2534, 0.4892, 0.3184], ["O", "2e", 0.241, 0.5078, 0.6824], ["O", "2e", 0.2906, 0.9815, 0.1232], ["O", "2e", 0.2868, 1.0005, 0.8784], ["O", "2e", 0.5019, 0.9875, 0.3474]], "relaxed_in": "r²SCAN+U (U = 2.7 eV on Mo)", "starting_structure": "a guess, made by putting other elements into another crystal's structure, and relaxing or resizing it with learned potentials"}, "ground_state": {"method": "r²SCAN+U", "program": "dft", "energy_above_hull_meV_per_atom": 0, "magnetic_order": "antiferromagnetic"}, "notes_on_the_results": {"notes": ["In the calculated order, spins are parallel out to 4.86 Å, and opposed in all of the Mo3–Mo3 pairs at 5.02 Å and in all at 5.27 Å. An element's sites are numbered as they come in the structure. The real crystal's pattern can be another.", "It isn't an altermagnet, since a translation takes one spin's atoms to the other's, which makes the two spins' bands the same at every k-point. None of the orders that were searched is one."]}}